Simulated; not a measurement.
{"formula": "CdGeN2", "space_group": "I-42d", "property": "lattice thermal conductivity", "of": {"temperature_K": 600}, "method": {"name": "the phonons' Boltzmann equation with three-phonon, four-phonon and isotope scattering, and wave-like tunnelling between branches, on forces from r²SCAN", "program": "The DFT code, phono3py 4.13 and FourPhonon 1.3, with our own scripts for the force constants", "known_error": "In our test of r²SCAN near 300 K on 44 crystals that are bonded in three dimensions, it lay typically 13% above single crystals' measured values and 50% above polycrystals', and one in ten was off by a factor of 2."}, "notes": ["The crystal is taken as perfectly ordered, and any mixing of its elements on one kind of site, as in a solid solution, would usually lower the conductivity, and greatly if their masses differ widely.", "The conductivity is a mean over directions, for the perfect lattice as it is at 0 K, whether or not that survives to this temperature.", "The force constants were fitted to the forces in 140 randomly displaced supercells, with Born charges found by perturbation theory with r²SCAN.", "The strongest bonds set the cubic forces' share, which says little of a loosely held atom.", "The carriers' medians are weighted by the heat that each mode carries, and that of the free path needn't be the product of the other two. These medians follow whichever modes still carry the heat, so more scattering can raise them.", "Branches are counted from the lowest at each wavevector.", "The phonons' mesh has 1,210 wavevectors, and a listed mode's share of the heat is that of all its equivalent wavevectors together. The modes nearest Γ also stand for the longer waves that the mesh misses, so their shares, and those of the lowest frequencies, depend on the mesh.", "Tunnelling between branches is in the conductivity, and is left out of the shares of the heat and of the medians.", "The grains' walls are taken to scatter every phonon. The values by axis within one grain have the bulk crystal's tunnelling.", "Wavevectors q are in the reciprocal axes of the conventional cell.", "The remaining notes are on the crystal's structure and ground state.", "The gap in r²SCAN is typically 20 to 30% too narrow, by our tests."], "values": {"conductivity_W_per_m_K": 12, "conductivity_by_axis_W_per_m_K": {"a": 12, "b": 12, "c": 11}, "isotopically_pure_conductivity_W_per_m_K": 12, "conductivity_in_100_nm_grains_W_per_m_K": 5.4, "conductivity_by_axis_within_one_100_nm_grain_W_per_m_K": {"a": 5.6, "b": 5.6, "c": 5.0}, "frequency_below_which_heat_is_carried_in_100_nm_grains_cm-1": {"50%": 73, "90%": 213}, "percent_of_heat_by_the_lowest_three_branches_in_100_nm_grains": 72, "lattice_thermal_diffusivity_mm2_per_s": 4.1, "isochoric_heat_capacity_MJ_per_m3_K": 2.9, "heat_carriers": {"median_free_path_nm": 160, "median_speed_km_per_s": 3.3, "median_lifetime_ps": 35, "percent_of_heat_capacity_that_carries_half_the_heat": 0.37}, "frequency_below_which_heat_is_carried_cm-1": {"50%": 53, "90%": 121}, "percent_of_heat_by_frequency_cm-1": {"0 to 25": 13, "25 to 50": 35, "50 to 75": 26, "75 to 100": 12, "100 to 125": 4, "125 to 150": 1, "150 to 175": 0, "175 to 200": 1, "200 to 225": 3, "over 225": 3}, "percent_of_heat_by_branch": {"1": 35, "2": 24, "3": 28, "4": 1, "5": 2, "6": 2, "7 to 24": 8}, "modes_that_carry_the_most_heat": [{"branch": 3, "at": "q = (1/11, 0, 0)", "equivalent_wavevectors": 4, "frequency_cm-1": 38, "speed_km_per_s": 6.0, "lifetime_ps": 110, "percent_of_heat": 7.1}, {"branch": 1, "at": "q = (1/11, 0, 0)", "equivalent_wavevectors": 4, "frequency_cm-1": 19, "speed_km_per_s": 3.3, "lifetime_ps": 280, "percent_of_heat": 5.7}, {"branch": 3, "at": "q = (0, 0, 1/5)", "equivalent_wavevectors": 2, "frequency_cm-1": 40, "speed_km_per_s": 5.0, "lifetime_ps": 150, "percent_of_heat": 4.6}, {"branch": 2, "at": "q = (1/11, 0, 0)", "equivalent_wavevectors": 4, "frequency_cm-1": 24, "speed_km_per_s": 3.7, "lifetime_ps": 180, "percent_of_heat": 4.5}, {"branch": 3, "at": "q = (1/11, 0, 1/5)", "equivalent_wavevectors": 8, "frequency_cm-1": 61, "speed_km_per_s": 5.8, "lifetime_ps": 35, "percent_of_heat": 4.4}, {"branch": 3, "at": "q = (1/11, 1/11, 0)", "equivalent_wavevectors": 4, "frequency_cm-1": 53, "speed_km_per_s": 5.9, "lifetime_ps": 62, "percent_of_heat": 3.6}, {"branch": 1, "at": "q = (2/11, 1/11, 1/5)", "equivalent_wavevectors": 16, "frequency_cm-1": 44, "speed_km_per_s": 3.5, "lifetime_ps": 47, "percent_of_heat": 3.0}, {"branch": 1, "at": "q = (1/11, 0, 1/5)", "equivalent_wavevectors": 8, "frequency_cm-1": 23, "speed_km_per_s": 2.5, "lifetime_ps": 120, "percent_of_heat": 2.7}], "heat_capacity_weighted_anharmonic_linewidth_percent_of_frequency": 1.6, "cubic_forces_at_classical_thermal_displacements_percent_of_harmonic": 21, "four_phonon_percent_of_heat_carrying_phonons_scattering": 10, "tunnelling_percent_of_conductivity": 2}, "structure": {"cell": {"a": 4.92, "c": 8.624}, "sites": [["Cd", "4a", 0, 0, 0], ["Ge", "4b", 0, 0, 0.5], ["N", "8d", 0.3186, 0.25, 0.125]], "relaxed_in": "r²SCAN", "starting_structure": "a calculated one from the Materials Project"}, "ground_state": {"method": "r²SCAN", "program": "dft", "energy_above_hull_meV_per_atom": 10, "magnetic_order": "none"}, "notes_on_the_results": {"notes": ["The conductivity would be 11% higher without four-phonon scattering, and unchanged in the relaxation-time approximation.", "Our own correction for the longest sound waves, which phono3py's mesh samples poorly, gives 17% of the conductivity.", "Tunnelling isn't calculated again for the mean values without four-phonon scattering, with one isotope of each element and in grains, but is held at 0.21 W/(m K).", "By the fitted force constants, the lowest optical mode at Γ is 118 cm⁻¹, moving the atoms mostly along c, with 96% of its kinetic energy on Cd; and the lowest mode of the waves that double the cell, at q = (1/2, 1/2, 0), is 81 cm⁻¹, with 90% of its kinetic energy on Cd.", "A separate calculation of its harmonic spectrum, by frozen waves, found no imaginary mode at its own wavevectors.", "The remaining notes are on the crystal's structure and ground state.", "The crystal lies 10 meV per atom above another structure of this formula, one from the Materials Project in space group Pna2_1."]}, "run_times": {"this_property": ["Drawing of randomly displaced supercells: 1 s on 4 vCPUs (AMD EPYC).", "r²SCAN single point, 122 runs: from 10 s (24 atoms, 18 k-points) to 34 s (40 atoms, 12 k-points) on 4 vCPUs (AMD EPYC), summing to 39 min.", "r²SCAN single point, 22 runs: from 8 s (40 atoms, 16 k-points) to 26 s (40 atoms, 45 k-points) on 16 vCPUs (AMD EPYC), summing to 5.1 min.", "r²SCAN DFPT permittivity and Born charges with their ground state (8 atoms, 200 k-points, 600-point k-mesh for the density and further k-points of its own for the field's response): 39 s on 16 vCPUs (AMD EPYC).", "phono3py and FourPhonon, phonon Boltzmann transport with three-phonon scattering and randomly sampled four-phonon processes, after a fit of force constants to given forces (8 atoms, 1,210 three-phonon q-points): 2.0 min on 16 vCPUs (AMD EPYC).", "Together these used 4.7 vCPU-hours."]}}